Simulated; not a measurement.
{"formula": "CuGaF6", "space_group": "C2/m", "property": "effective masses", "method": {"name": "r²SCAN+rVV10 without spin–orbit coupling or phonons, as the bare bands' conductivity masses, averaged over each edge's carriers at 300 K", "program": "The DFT code and BoltzTraP2 26.3.1"}, "notes": ["A carrier's mass is the harmonic mean over directions.", "The distance to the next band is the least at one k-point, among the states within 0.1 eV of the edge.", "The moments are held in their order, which a real crystal may have lost at 300 K. Another order, even of nearly the same energy, can halve or double a heavy mass.", "Values are capped at 50 mₑ. A heavier mass is only rough, and the interpolation's noise can make it far too light.", "The remaining notes are on the crystal's structure and ground state.", "Without a U, the gap in r²SCAN+rVV10 of a compound with moments on an open d shell can be several times too narrow.", "r²SCAN+rVV10 can choose the wrong magnetic order, or give one to a crystal that really has none."], "caution": "Some of these results are doubtful; see the notes after them.", "structure": {"cell": {"a": 4.741, "b": 8.267, "c": 4.741, "beta": 104.4}, "sites": [["Cu", "2a", 0, 0, 0], ["Ga", "2d", 0, 0.5, 0.5], ["F", "4i", 0.2506, 0, 0.7522], ["F", "8j", 0.251, 0.3515, 0.7488]], "relaxed_in": "r²SCAN+rVV10", "starting_structure": "a calculated one from the Alexandria database"}, "values": {"electron_mass_mₑ": 16, "electron_masses_by_direction_mₑ": {"along a": 6.0, "along b": "over 50", "normal to the ab plane": "over 50"}, "electron_mass_within_layers_mₑ": 12, "electron_density_of_states_mass_mₑ": 17, "effective_density_of_conduction_states_at_300_K_per_cm3": 1.7e+21, "distance_to_the_next_conduction_band_of_its_spin_eV": 0.02, "hole_mass_mₑ": 20, "hole_masses_by_direction_mₑ": {"along b": 9.9, "at 2° from a": 30, "at 2° from the normal to the ab plane": "over 50"}, "hole_mass_within_layers_mₑ": 42, "hole_density_of_states_mass_mₑ": 17, "effective_density_of_valence_states_at_300_K_per_cm3": 1.7e+21, "distance_to_the_next_valence_band_of_its_spin_eV": 0.01}, "ground_state": {"method": "r²SCAN+rVV10", "program": "dft", "energy_above_hull_meV_per_atom": 76, "magnetic_order": "antiferromagnetic"}, "notes_on_the_results": {"notes": ["Electrons: 5.97 mₑ along a, 58 along b and 230 normal to the ab plane, with a harmonic mean of 15.9. Within the layers the mass runs from 5.97 mₑ along a to 230 normal to the ab plane, with a harmonic mean of 11.6, or 10.7 with the heavier counted as 50. Their density-of-states mass, with all bands and valleys, is 16.6 mₑ. At the edge's own wavevector, the next band of its spin lies 0.14 eV higher. Among the states within 0.1 eV of the edge, that vertical distance falls to about 0.02 eV.", "Holes: 9.93 mₑ along b, 29.8 at 2° from a and 71 at 2° from the normal to the ab plane, with a harmonic mean of 20.2. Within the layers the mass runs from 29.8 mₑ at 2° from a to 71 at 2° from the normal to the ab plane, with a harmonic mean of 42.0, or 37.4 with the heavier counted as 50. Their density-of-states mass, with all bands and valleys, is 16.8 mₑ. At the edge's own wavevector, the next band of its spin lies 0.08 eV lower. Among the states within 0.1 eV of the edge, that vertical distance falls to about 0.01 eV.", "The gap of these bands, 2.04 eV, is well under HSE06's, 3.89, but HSE06 can overstate the gaps of such compounds, so either may be the nearer.", "The magnetic cell is twice as large as the crystal's primitive cell. That folds the bands, so the next band can be the same one, brought from another wavevector."], "on_the_method": {"known_error": "We have no test on magnets or on bands as narrow as its electrons' and holes', whose masses depend strongly on the functional, and whose real carriers often hop as small polarons."}}, "run_times": {"this_property": ["r²SCAN+rVV10 single point with band energies, 6 runs (16 atoms, 216 k-points, spin-polarised): from 12 s (bands at 12 k-points) to 37 s (bands at 320 k-points) on 16 vCPUs (AMD EPYC), summing to 2.4 min.", "BoltzTraP2, band interpolation and Boltzmann transport (16 atoms, 18 bands, 371 irreducible k-points): 17 s on 4 vCPUs (AMD EPYC).", "Together these used 39 vCPU-minutes."]}}